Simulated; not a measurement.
{"formula": "Zr8Ni3Au", "space_group": "C222", "property": "Mössbauer parameters", "of": {"nucleus": "197Au"}, "method": {"name": "r²SCAN", "program": "dft", "known_error": "Those of linear gold(I) were 11 to 38% too small, and those of square-planar gold(III) up to 1.9 mm/s off, most of all where the measured one is near zero."}, "notes": ["Spin–orbit coupling is left out, which can move the gradients at and beside Au. In our tests it moved some heavy elements' by next to nothing, and Bi's in Bi₂Se₃ by over half.", "The line was fitted to shifts from −1.47 to +2.45 mm/s, so one outside that range may be further off."], "structure": {"cell": {"a": 5.265, "b": 9.316, "c": 9.319}, "sites": [["Zr", "4k", 0.25, 0.25, 0.5966], ["Zr", "4k", 0.25, 0.25, 0.9162], ["Zr", "8l", 0.2442, 0.4117, 0.2394], ["Ni", "2a", 0, 0, 0], ["Ni", "2b", 0, 0.5, 0], ["Ni", "2c", 0.5, 0, 0.5], ["Au", "2d", 0, 0, 0.5]], "relaxed_in": "r²SCAN", "starting_structure": "a calculated one, made by putting other elements into a structure from the Materials Project or the Crystallography Open Database and relaxing it with the learned potential PET-OMat"}, "values": {"sites": {"Au": {"isomer_shift_mm_per_s": null, "quadrupole_splitting_mm_per_s": 0.67, "Vzz_1e21_V_per_m2": 6.21, "asymmetry": 0.29, "Vzz_axis": "along b"}}}, "ground_state": {"method": "r²SCAN", "program": "dft", "energy_above_hull_meV_per_atom": 28, "magnetic_order": "none"}, "notes_on_the_results": {"notes": ["The parameters are for atoms at rest. Velocities are for the γ ray of 77.3 keV. The splitting has the sign of eQVzz, for the ground level's tabulated quadrupole moment Q of +547 mb (Stone, IAEA, INDC(NDS)-0833, 2021).", "At Au the isomer shift comes out as +7.18 mm/s.", "By Löwdin's projections in the DFT code, Au's d orbitals hold 9.44 electrons, and dxy + dx²−y² − (dxz + dyz)/2 − dz² is +0.01, with z along the axis of Vzz. These counts move charge from anions to cations, so they compare only between sites with like neighbours, and to about 0.03 electron. A positive imbalance makes Vzz more positive, but uneven p orbitals, which aren't counted, often outweigh it.", "The isomer shift is against a source in Pt, from the density at the nucleus by a straight line that is fitted to the measured shifts of 12 sites. It misses those by nearly a fifth of their range, so the shift isn't given as a value."]}, "run_times": {"this_property": ["r²SCAN single point with electric field gradients (12 atoms, 864 k-points): 2.6 min on 4 vCPUs (Intel Xeon).", "r²SCAN single point with electric field gradients on a coarser k-mesh as a check (12 atoms, 384 k-points): 65 s on 4 vCPUs (Intel Xeon).", "r²SCAN single point (12 atoms, 384 k-points): 91 s on 4 vCPUs (AMD EPYC).", "Together these used 21 vCPU-minutes."]}}